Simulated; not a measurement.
{"series": "cyclo[C(CH2CH3)CH2CH2CH2CH]* → cyclo[C(CH2CH3)CH2CH2CHCH]* + H*, on the clean faces of conductors", "what_changes": "the face", "about": "These values are gathered from the members' own records, and the series may have further members that aren't given here. A pair of members is compared in the methods that have both. The methods disagree on it if two put it in opposite orders, each by more than any stated margin, and it's otherwise too close to tell if one is within that margin. Signs are counted likewise. A percentage is null where the mean size is within the margin. Agreement between methods doesn't show that they're right.", "quantities": [{"quantity": "the reaction's energy, in eV", "methods_and_checks": ["Plane-wave PAW DFT. rev-vdW-DF2 made the structures and vibrations, from starts that learned potentials proposed, and r²SCAN+rVV10, optB88-vdW and RPBE are single points on those structures. optB88-vdW is close kin to rev-vdW-DF2, so their agreement shows little, and RPBE has no dispersion, so it binds large fragments too weakly. A star marks what is adsorbed. Each fragment is alone in its cell on a clean face, where a film that grows is crowded and rough. Energies are electronic, with no zero-point energy unless they say so. Against 9 binding energies of H, O and small molecules on Ru, Rh and Ir, derived from measurements, the mean absolute error was 0.33 eV (29% of the mean size) in rev-vdW-DF2, 0.49 (43%) in r²SCAN+rVV10, 0.33 (29%) in optB88-vdW and 0.29 (25%) in RPBE. In rev-vdW-DF2, all of them were too strong. RPBE's error is mostly that of NH₃ and two alkanes, which it binds too weakly or not at all. In rev-vdW-DF2, 7 differences between them of over 0.2 eV (0.61 on average) were 25% off, and 100% had the right sign. So rev-vdW-DF2 missed our pass mark (0.2 eV and 25%, with differences under 50% off and 85% right in sign). Trends between faces are barely tested. No measured case had a halogen, a precursor or a large ligand, or was on Mo or a compound."], "members": [{"member": "Co(0001)", "rev-vdW-DF2": -0.16, "r²SCAN+rVV10": -0.1, "optB88-vdW": -0.11, "RPBE": -0.04}, {"member": "CoAl(110)", "rev-vdW-DF2": -0.46, "r²SCAN+rVV10": -0.51, "optB88-vdW": -0.4, "RPBE": -0.26}, {"member": "CoSi₂(110)", "rev-vdW-DF2": 0.36, "r²SCAN+rVV10": 0.28, "optB88-vdW": 0.47, "RPBE": 0.34}, {"member": "CoSi₂(111)", "rev-vdW-DF2": -0.08, "r²SCAN+rVV10": -0.28, "optB88-vdW": -0.02, "RPBE": 0.03}, {"member": "CsCl-type RuSi(110)", "rev-vdW-DF2": 0.27, "r²SCAN+rVV10": 0.31, "optB88-vdW": 0.34, "RPBE": 0.54}, {"member": "Ir(100)", "rev-vdW-DF2": -0.51, "r²SCAN+rVV10": -0.64, "optB88-vdW": -0.42, "RPBE": -0.28}, {"member": "Ir(111)", "rev-vdW-DF2": -0.33, "r²SCAN+rVV10": -0.46, "optB88-vdW": -0.22, "RPBE": -0.2}, {"member": "Ir(211)", "rev-vdW-DF2": -0.65, "r²SCAN+rVV10": -0.73, "optB88-vdW": -0.61, "RPBE": -0.59}, {"member": "IrAl(110)", "rev-vdW-DF2": -0.22, "r²SCAN+rVV10": -0.25, "optB88-vdW": -0.14, "RPBE": -0.05}, {"member": "IrSi(011)", "rev-vdW-DF2": -0.28, "r²SCAN+rVV10": -0.51, "optB88-vdW": -0.08, "RPBE": -0.14}, {"member": "Mo(110)", "rev-vdW-DF2": -0.52, "r²SCAN+rVV10": -0.59, "optB88-vdW": -0.44, "RPBE": -0.34}, {"member": "Ni(111)", "rev-vdW-DF2": -0.29, "r²SCAN+rVV10": -0.19, "optB88-vdW": -0.24, "RPBE": -0.17}, {"member": "NiAl(100)", "rev-vdW-DF2": -0.37, "r²SCAN+rVV10": -0.41, "optB88-vdW": -0.41, "RPBE": -0.19}, {"member": "NiAl(110)", "rev-vdW-DF2": 0.54, "r²SCAN+rVV10": 0.49, "optB88-vdW": 0.59, "RPBE": 0.79}, {"member": "NiSi(010)", "rev-vdW-DF2": 0.3, "r²SCAN+rVV10": 0.17, "optB88-vdW": 0.32, "RPBE": 0.4}, {"member": "NiSi(111)", "rev-vdW-DF2": -0.64, "r²SCAN+rVV10": -0.83, "optB88-vdW": -0.61, "RPBE": -0.52}, {"member": "NiSi₂(111)", "rev-vdW-DF2": 0.08, "r²SCAN+rVV10": -0.02, "optB88-vdW": 0.03, "RPBE": -0.18}, {"member": "Ni₂Al₃(10-11)", "rev-vdW-DF2": -0.09, "r²SCAN+rVV10": -0.07, "optB88-vdW": -0.13, "RPBE": 0.05}, {"member": "Rh(100)", "rev-vdW-DF2": -0.38, "r²SCAN+rVV10": -0.45, "optB88-vdW": -0.34, "RPBE": -0.28}, {"member": "Rh(111)", "rev-vdW-DF2": -0.41, "r²SCAN+rVV10": -0.49, "optB88-vdW": -0.31, "RPBE": -0.21}, {"member": "Rh(211)", "rev-vdW-DF2": -0.33, "r²SCAN+rVV10": -0.42, "optB88-vdW": -0.27, "RPBE": -0.18}, {"member": "Ru(0001)", "rev-vdW-DF2": -0.47, "r²SCAN+rVV10": -0.53, "optB88-vdW": -0.4, "RPBE": -0.22}, {"member": "Ru(10-11)", "rev-vdW-DF2": -0.67, "r²SCAN+rVV10": -0.79, "optB88-vdW": -0.47, "RPBE": -0.47}, {"member": "Ru(10-15)", "rev-vdW-DF2": -0.43, "r²SCAN+rVV10": -0.46, "optB88-vdW": -0.44, "RPBE": -0.41}, {"member": "RuAl(100)", "rev-vdW-DF2": 0.17, "r²SCAN+rVV10": 0.2, "optB88-vdW": 0.13, "RPBE": 0.08}, {"member": "RuAl(110)", "rev-vdW-DF2": -0.41, "r²SCAN+rVV10": -0.56, "optB88-vdW": -0.29, "RPBE": -0.31}, {"member": "δ-Ni₂Si(100)", "rev-vdW-DF2": 0.37, "r²SCAN+rVV10": 0.37, "optB88-vdW": 0.44, "RPBE": 0.4}], "agreement": {"margin": 0.05, "all methods but RPBE": {"on_each_member's_sign": {"agree": 25, "disagree": 0, "too_close_to_tell": 2}, "on_each_pair's_order": {"agree": 275, "disagree": 13, "too_close_to_tell": 63}}, "all methods": {"on_each_member's_sign": {"agree": 22, "disagree": 1, "too_close_to_tell": 4}, "on_each_pair's_order": {"agree": 252, "disagree": 27, "too_close_to_tell": 72}}, "r²SCAN+rVV10 against rev-vdW-DF2": {"on_each_member's_sign": {"agree": 26, "disagree": 0, "too_close_to_tell": 1}, "on_each_pair's_order": {"agree": 294, "disagree": 5, "too_close_to_tell": 52}, "mean_difference": -0.0689, "mean_absolute_difference_as_percent_of_the_mean_size": 24.1, "mean_absolute_difference_in_changes_between_members_as_percent_of_their_mean_size": 23.3}, "optB88-vdW against rev-vdW-DF2": {"on_each_member's_sign": {"agree": 25, "disagree": 0, "too_close_to_tell": 2}, "on_each_pair's_order": {"agree": 296, "disagree": 1, "too_close_to_tell": 54}, "mean_difference": 0.0585, "mean_absolute_difference_as_percent_of_the_mean_size": 19.8, "mean_absolute_difference_in_changes_between_members_as_percent_of_their_mean_size": 17.7}, "RPBE against rev-vdW-DF2": {"on_each_member's_sign": {"agree": 22, "disagree": 1, "too_close_to_tell": 4}, "on_each_pair's_order": {"agree": 281, "disagree": 11, "too_close_to_tell": 59}, "mean_difference": 0.119, "mean_absolute_difference_as_percent_of_the_mean_size": 40.2, "mean_absolute_difference_in_changes_between_members_as_percent_of_their_mean_size": 30.2}}}, {"quantity": "the barrier, as the rise from the reactants to the highest of them, the top and the products, in eV", "methods_and_checks": ["Plane-wave PAW DFT. rev-vdW-DF2 made the structures and vibrations, from starts that learned potentials proposed, and r²SCAN+rVV10, optB88-vdW and RPBE are single points on those structures. optB88-vdW is close kin to rev-vdW-DF2, so their agreement shows little, and RPBE has no dispersion, so it binds large fragments too weakly. A star marks what is adsorbed. Each fragment is alone in its cell on a clean face, where a film that grows is crowded and rough. Energies are electronic, with no zero-point energy unless they say so. Against 15 barriers of small molecules on Ru, Rh, Ir and NiAl, derived from measurements (three are those of functionals that match molecular beams, one of them RPBE), the mean absolute error was 0.41 eV (46% of the mean size) in rev-vdW-DF2, 0.50 (55%) in r²SCAN+rVV10, 0.35 (39%) in optB88-vdW and 0.16 (18%) in RPBE. On average rev-vdW-DF2 put the 7 from the gas 0.56 eV (77%) too low, the 5 splittings on the surface 0.29 eV (31%) too low and the 3 recombinations 0.28 eV (22%) too high. In rev-vdW-DF2, 29 differences between them of over 0.2 eV (0.87 on average) were 58% off, and 86% had the right sign. So rev-vdW-DF2 missed our pass mark (0.2 eV and 25%, with differences under 50% off and 85% right in sign). RPBE met it. Trends between faces are barely tested. No measured case had a halogen, a precursor or a large ligand, or was on Mo or a silicide."], "members": [{"member": "Co(0001)", "rev-vdW-DF2": 0.36, "r²SCAN+rVV10": 0.5, "optB88-vdW": 0.44, "RPBE": 0.4}, {"member": "CoAl(110)", "rev-vdW-DF2": 0.22, "r²SCAN+rVV10": 0.2, "optB88-vdW": 0.29, "RPBE": 0.4}, {"member": "CoSi₂(110)", "rev-vdW-DF2": 0.76, "r²SCAN+rVV10": 0.71, "optB88-vdW": 0.91, "RPBE": 0.83}, {"member": "CoSi₂(111)", "rev-vdW-DF2": 0.83, "r²SCAN+rVV10": 0.78, "optB88-vdW": 0.95, "RPBE": 1.17}, {"member": "CsCl-type RuSi(110)", "rev-vdW-DF2": 0.86, "r²SCAN+rVV10": 0.89, "optB88-vdW": 0.97, "RPBE": 1.1}, {"member": "Ir(100)", "rev-vdW-DF2": 0.37, "r²SCAN+rVV10": 0.33, "optB88-vdW": 0.44, "RPBE": 0.53}, {"member": "Ir(111)", "rev-vdW-DF2": 0.42, "r²SCAN+rVV10": 0.39, "optB88-vdW": 0.53, "RPBE": 0.52}, {"member": "Ir(211)", "rev-vdW-DF2": 0.26, "r²SCAN+rVV10": 0.24, "optB88-vdW": 0.33, "RPBE": 0.32}, {"member": "IrAl(110)", "rev-vdW-DF2": 0.74, "r²SCAN+rVV10": 0.71, "optB88-vdW": 0.83, "RPBE": 0.77}, {"member": "IrSi(011)", "rev-vdW-DF2": 0.72, "r²SCAN+rVV10": 0.76, "optB88-vdW": 0.8, "RPBE": 0.79}, {"member": "Mo(110)", "rev-vdW-DF2": 0.34, "r²SCAN+rVV10": 0.35, "optB88-vdW": 0.42, "RPBE": 0.47}, {"member": "Ni(111)", "rev-vdW-DF2": 0.3, "r²SCAN+rVV10": 0.4, "optB88-vdW": 0.39, "RPBE": 0.33}, {"member": "NiAl(100)", "rev-vdW-DF2": 0.86, "r²SCAN+rVV10": 0.88, "optB88-vdW": 0.86, "RPBE": 0.91}, {"member": "NiAl(110)", "rev-vdW-DF2": 1.13, "r²SCAN+rVV10": 1.09, "optB88-vdW": 1.24, "RPBE": 1.32}, {"member": "NiSi(010)", "rev-vdW-DF2": 1.26, "r²SCAN+rVV10": 1.31, "optB88-vdW": 1.28, "RPBE": 1.39}, {"member": "NiSi(111)", "rev-vdW-DF2": 1.23, "r²SCAN+rVV10": 1.28, "optB88-vdW": 1.25, "RPBE": 1.27}, {"member": "NiSi₂(111)", "rev-vdW-DF2": 0.98, "r²SCAN+rVV10": 0.98, "optB88-vdW": 1.01, "RPBE": 0.89}, {"member": "Ni₂Al₃(10-11)", "rev-vdW-DF2": 0.97, "r²SCAN+rVV10": 1.0, "optB88-vdW": 0.97, "RPBE": 1.02}, {"member": "Rh(100)", "rev-vdW-DF2": 0.28, "r²SCAN+rVV10": 0.28, "optB88-vdW": 0.34, "RPBE": 0.35}, {"member": "Rh(111)", "rev-vdW-DF2": 0.31, "r²SCAN+rVV10": 0.3, "optB88-vdW": 0.43, "RPBE": 0.47}, {"member": "Rh(211)", "rev-vdW-DF2": 0.31, "r²SCAN+rVV10": 0.3, "optB88-vdW": 0.38, "RPBE": 0.36}, {"member": "Ru(0001)", "rev-vdW-DF2": 0.23, "r²SCAN+rVV10": 0.23, "optB88-vdW": 0.3, "RPBE": 0.38}, {"member": "Ru(10-11)", "rev-vdW-DF2": 0.22, "r²SCAN+rVV10": 0.19, "optB88-vdW": 0.35, "RPBE": 0.31}, {"member": "Ru(10-15)", "rev-vdW-DF2": 0.22, "r²SCAN+rVV10": 0.24, "optB88-vdW": 0.25, "RPBE": 0.23}, {"member": "RuAl(100)", "rev-vdW-DF2": 0.9, "r²SCAN+rVV10": 0.96, "optB88-vdW": 0.89, "RPBE": 0.94}, {"member": "RuAl(110)", "rev-vdW-DF2": 0.33, "r²SCAN+rVV10": 0.3, "optB88-vdW": 0.42, "RPBE": 0.42}, {"member": "δ-Ni₂Si(100)", "rev-vdW-DF2": 0.84, "r²SCAN+rVV10": 0.87, "optB88-vdW": 0.94, "RPBE": 0.93}], "agreement": {"margin": 0.05, "all methods but RPBE": {"on_each_member's_sign": {"agree": 27, "disagree": 0}, "on_each_pair's_order": {"agree": 272, "disagree": 5, "too_close_to_tell": 74}}, "all methods": {"on_each_member's_sign": {"agree": 27, "disagree": 0}, "on_each_pair's_order": {"agree": 259, "disagree": 18, "too_close_to_tell": 74}}, "r²SCAN+rVV10 against rev-vdW-DF2": {"on_each_member's_sign": {"agree": 27, "disagree": 0}, "on_each_pair's_order": {"agree": 290, "disagree": 2, "too_close_to_tell": 59}, "mean_difference": 0.00815, "mean_absolute_difference_as_percent_of_the_mean_size": 5.8, "mean_absolute_difference_in_changes_between_members_as_percent_of_their_mean_size": 12.9}, "optB88-vdW against rev-vdW-DF2": {"on_each_member's_sign": {"agree": 27, "disagree": 0}, "on_each_pair's_order": {"agree": 281, "disagree": 1, "too_close_to_tell": 69}, "mean_difference": 0.0726, "mean_absolute_difference_as_percent_of_the_mean_size": 12.2, "mean_absolute_difference_in_changes_between_members_as_percent_of_their_mean_size": 12.3}, "RPBE against rev-vdW-DF2": {"on_each_member's_sign": {"agree": 27, "disagree": 0}, "on_each_pair's_order": {"agree": 276, "disagree": 6, "too_close_to_tell": 69}, "mean_difference": 0.0952, "mean_absolute_difference_as_percent_of_the_mean_size": 16.9, "mean_absolute_difference_in_changes_between_members_as_percent_of_their_mean_size": 22.8}}}]}